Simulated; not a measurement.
{"formula": "CoNiZnSn", "space_group": "F-43m", "property": "orbital make-up of the electronic states", "method": {"name": "r²SCAN, with Löwdin's projections of the states", "program": "our DFT code", "known_error": "In our tests on 61 crystals, our DFT code and VASP agreed within 0.05 eV on a centre and 1 point on a share nine times in ten, but another choice of orbitals often changes a share by 10 to 60% of itself, and typically moves a centre by 0.1 eV, or by 0.3 for an early metal's d and 0.7 for a metal's p."}, "notes": ["Our DFT code projects the states on free atoms' orbitals, made orthogonal by Löwdin's method, and our own script averages over energy, so counts and shares are approximate.", "A shell's centre is the mean energy of the middle 80% of its filled states, over all its element's atoms, and its marks are the means around their 10% and 90% points. Its count includes its share of the bonds, so a formally empty shell has one too.", "In our tests against measurement (in arXiv:1505.05245 and arXiv:2007.11150), r²SCAN put the d states of Zn and Cd 1.6 to 3.2 eV too high.", "Energies are from the Fermi level, and states are counted down to −12 eV, or −17 for Zn 3d, Sn 5s and Sn 5p. A shell may have gaps between its marks, so its centre is a mean and needn't be a level. Weight in a distant band can pull a mark far out, and the centre too.", "Densities of states are of both spins, and are converged to about 5%, except beside narrow peaks and in dips. Those at the Fermi level are averaged over about 0.1 eV, so beside a steep edge they take in its tail.", "The rest of the states lies in shells that aren't named, such as most elements' outer s, or in no orbital, as between the atoms. Most metals' empty p shells aren't projected on, so their neighbours' counts and shares take in part of that weight.", "These states are calculated without spin–orbit coupling, which would split Sn 5p.", "The remaining notes are on the crystal's structure and ground state.", "r²SCAN puts the magnetic metals Cr, Fe and Co too low in energy beside many of their compounds, so one that has been made can seem unstable, most of all where that element is among its competing phases.", "r²SCAN can give a metal moments that are too large, or that the real one lacks, and can choose the wrong order."], "structure": {"cell": {"a": 6.006}, "sites": [["Co", "4a", 0, 0, 0], ["Ni", "4b", 0.5, 0.5, 0.5], ["Zn", "4c", 0.25, 0.25, 0.25], ["Sn", "4d", 0.75, 0.75, 0.75]], "relaxed_in": "r²SCAN", "starting_structure": "a calculated one from the Alexandria database"}, "values": {"filled_shells": {"Co 3d": {"electrons_per_atom": 8.0, "centre_eV": -2.22, "lower_mark_eV": -4.0, "upper_mark_eV": -0.9}, "Ni 3d": {"electrons_per_atom": 9.0, "centre_eV": -2.16, "lower_mark_eV": -3.7, "upper_mark_eV": -1.2}, "Zn 3d": {"electrons_per_atom": 10.0, "centre_eV": -7.75, "lower_mark_eV": -7.9, "upper_mark_eV": -7.2}, "Sn 5s": {"electrons_per_atom": 1.5, "centre_eV": -8.9, "lower_mark_eV": -10.9, "upper_mark_eV": -4.7}, "Sn 5p": {"electrons_per_atom": 3.4, "centre_eV": -4.46, "lower_mark_eV": -7.7, "upper_mark_eV": -1.3}}, "states_at_the_fermi_level_per_eV_per_atom": 0.26, "mean_states_per_eV_per_atom_in_ranges_from_the_fermi_level": {"−1.5 to 0 eV": 0.81, "−0.3 to 0 eV": 0.3, "0 to 0.3 eV": 0.23, "0 to 1.5 eV": 0.4}, "shares_at_the_fermi_level_percent": {"Co 3d": 37, "Sn 5p": 22, "Ni 3d": 20, "Sn 5s": 3, "Zn 3d": 1, "the rest": 18}, "states_at_the_fermi_level_per_eV_per_atom_of_its_element": {"Co 3d": 0.38, "Ni 3d": 0.21, "Zn 3d": 0.009, "Sn 5s": 0.03, "Sn 5p": 0.22}}, "ground_state": {"method": "r²SCAN", "program": "our DFT code", "energy_above_hull_meV_per_atom": 98, "magnetic_order": "ferromagnetic"}, "notes_on_the_results": {"notes": ["Within 1.5 eV of the Fermi level the density of states, per eV and atom and averaged over about 0.1 eV, is highest (1.92) at −1.30 eV. It stays above half of that from −2.48 to −1.07 eV, which reaches beyond those 1.5 eV. Within 1.5 eV of the Fermi level it is lowest (0.20) at +0.30 eV."]}, "run_times": {"this_property": ["Our DFT code, r²SCAN single point with density of states (4 atoms, 10×10×10 k-mesh, 19×19×19 k-mesh for the density of states, spin-polarised): 76 s on 4 vCPUs (Intel Xeon)."]}}